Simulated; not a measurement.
{"formula": "Ba3(BO3)As", "space_group": "P6_3/mmc", "property": "point defect", "of": {"defect": "Fe on Ba's site", "site": ["Ba", "2b", 0, 0, 0.25]}, "method": {"name": "HSE06 supercell at one k-point, with the atoms held where r²SCAN left them after a search in PBEsol, and corrected for its size", "program": "VASP 6.6.1, with our DFT code for the band gap and the permittivities, and pydefect 0.10.1 for the correction", "known_error": "Twelve levels of V to Ni in five semiconductors, none an oxide or halide, lay 0.2 eV too near the valence band on average and up to 0.75."}, "notes": ["An electron that might trap itself beside it wasn't sought. Places off the site weren't searched at a charge of 0, and so small an ion may lie lower at one. Only the nearest neighbours are listed, so longer bonds may be left out.", "The remaining notes are on the crystal's structure and ground state.", "The gap in r²SCAN is typically 20 to 30% too narrow, by our tests."], "values": {"host_band_gap_eV": 2.29, "stable_charges": [0, -1, -2], "transition_levels": [{"charges": "0/-1", "above_valence_band_eV": 1.92, "below_conduction_band_eV": 0.38}, {"charges": "-1/-2", "above_valence_band_eV": 2.16, "below_conduction_band_eV": 0.13}]}, "structure": {"cell": {"a": 5.534, "c": 13.914}, "sites": [["Ba", "2b", 0, 0, 0.25], ["Ba", "4f", "1/3", "2/3", 0.6021], ["B", "2c", "1/3", "2/3", 0.25], ["As", "2a", 0, 0, 0], ["O", "6h", 0.4782, 0.9564, 0.25]], "relaxed_in": "r²SCAN", "starting_structure": "a measured one from the Crystallography Open Database"}, "ground_state": {"method": "r²SCAN", "program": "our DFT code", "energy_above_hull_meV_per_atom": 0, "magnetic_order": "none"}, "notes_on_the_results": {"notes": ["Charges from +2 to −2 were calculated, in a supercell of 48 atoms whose images lie 9.6 Å apart. There, at one mean-value k-point, away from Γ, VASP relaxed 28 defect structures with PBEsol, and then, with r²SCAN, the best at each charge that the defect held. A relaxation stops, often at its first step in the second functional, once it is predicted to gain under 4 meV more in the first or 8 meV in the second, and that gain is counted. One that runs out of steps may have up to 50 meV left. The size correction (after Kumagai and Oba) uses a static permittivity of 13.6 to 15.2 by axis. Of two sites it is on the one that is lowest at a charge of 0, by 0.80 eV in PBEsol. Its other charges were started only there, and on another site its levels may differ.", "VASP then ran HSE06 on three of the defect's structures and on the perfect cell, with the atoms held. Those are the states that were stable in r²SCAN or might become so, and the hybrid hasn't tested any other charge. The valence-band top is the perfect cell's highest level, moved by r²SCAN's step from its k-point to the true top, and the gap of 2.3 eV is HSE06's by our DFT code.", "As the Fermi level rises through the gap, the defect's charge goes from 0 to −1, then −2. (0/−1) lies 1.92 eV above the valence-band top and 0.38 eV below the conduction-band bottom. (−1/−2) lies 2.16 eV above the valence-band top and 0.13 eV below the conduction-band bottom. No positive state was found to be stable in the gap.", "Counting from the valence-band top, the study from r²SCAN's energies, in the same gap, has (0/−1) at 1.69 eV; (−1/−2) at 2.14 eV.", "At a charge of 0, with four unpaired electrons and 95% of the atoms' spin on one Fe, it has 2 O at 2.02 Å, 1 As at 2.47 Å and 2 B at 2.90 Å, where Ba had 6 O at 2.77 Å, 3 B at 3.19 Å and 2 As at 3.48 Å (of which 1 B is now 4.28 Å away, 1 As is now 4.59 Å away and 4 O are now 3.00 to 3.84 Å away), and lies 1.2 Å off the site. At a charge of −1, with three unpaired electrons and 97% of the atoms' spin on one Fe, it has 2 O at 2.17 to 2.32 Å, 1 As at 2.38 Å and 2 B at 2.95 to 3.18 Å, where Ba had 6 O at 2.77 Å, 3 B at 3.19 Å and 2 As at 3.48 Å (of which 1 B is now 4.33 Å away, 1 As is now 4.95 Å away and 4 O are now 3.00 to 3.94 Å away), and lies 1.5 Å off the site. At a charge of −2, with four unpaired electrons and 89% of the atoms' spin on one Fe, it has 2 O at 2.12 Å, 1 As at 2.34 Å and 1 B at 2.43 Å, where Ba had 6 O at 2.77 Å, 3 B at 3.19 Å and 2 As at 3.48 Å (of which 2 B are now 4.26 Å away, 1 As is now 5.19 Å away and 4 O are now 3.50 to 4.18 Å away), and lies 1.9 Å off the site.", "At a charge of +2 at least one starting structure didn't settle, or rearranged the whole cell, and is left out. Where Fe has a partly filled d or f shell, its levels are less sure, since its structures and spins are r²SCAN's, and a hybrid too can misplace such a shell. That near the conduction-band bottom, and at so high a charge, (−1/−2) may not lie in the gap at all, given the error of the correction for the cell's size."]}, "run_times": {"this_property": ["Our DFT code, r²SCAN single point (16 atoms, 32 k-points): 8 s on 4 vCPUs (AMD EPYC).", "Our DFT code, HSE06 single point with band energies (16 atoms, 32 k-points, bands at 1 k-point): 52 s on 16 vCPUs (AMD EPYC).", "Our DFT code, r²SCAN single point with band energies (16 atoms, 81 k-points, bands at 4 k-points): 14 s on 4 vCPUs (AMD EPYC).", "Our DFT code, r²SCAN DFPT Γ-point phonons, permittivity and Born charges with their ground state (16 atoms, 50 k-points, further k-points of its own for the field's response): 59 s on 16 vCPUs (AMD EPYC).", "pydefect, finite-size charge corrections, 31 runs: 2 to 3 s each on 4 vCPUs, summing to 68 s.", "Its runs, timed or not, include those on the perfect crystal, and the semilocal search for the defect's structures."]}}